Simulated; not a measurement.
{"subject": "Diffusion of N along the Σ9 (221)[1-10] symmetric tilt boundary of W (bcc)", "series": ["Solutes and the host's own atoms diffusing along the Σ9 (221)[1-10] symmetric tilt boundary of W (bcc), in which the moving element changes", "Diffusion of N along grain boundaries of W (bcc), in which the boundary changes", "Diffusion of N along the Σ9 (221)[1-10] symmetric tilt boundary of metals, in which the host changes"], "method": "Plane-wave PAW r²SCAN, at a cutoff of 510 eV, with no spin–orbit coupling, zero-point energy, tunnelling or entropy. The periodic cell has 148 sites and one defect, 7.1 Å from its images. Its size is fixed, as are the atoms at its second boundary, 13.3 Å away. The perfect crystal's cell has 128 sites, and meshes that are about as dense. A learned potential proposed the defect's forms and the hops between them, some of several atoms at once, within about 4.5 Å of the boundary. An optimiser of ours then relaxed on r²SCAN's forces the forms that might be lowest, and the forms and saddles of the lowest routes, aiming at 0.03 eV/Å, on 4 k-points and with a Gaussian smearing of 0.25 eV. Those runs had no spin. For some lesser hop it found only a path that stays under the route's top, and no saddle. Hops in which atoms pass from site to site in a ring round the cell were left out. Each relaxed hop was traced from end to end, in steps that move no atom by more than about 1 Å, so a short one may have no points but its ends and its top. No frequencies were calculated. Each energy is a single point on 23 k-points, with a search for lower electronic states, extrapolated from a smearing of 0.15 eV. There the program solves a few k-points and interpolates to the rest, and the search's trials take a coarser mesh. The other methods are such single points on r²SCAN's deciding structures, on 23 k-points, scaled to their own volume of W: PBEsol (480 eV, lengths × 0.9952) and RPBE (480 eV, lengths × 1.0091). Lengths, charges and moments are r²SCAN's. A route is a chain of hops that carries N on without end, at least partly along the named direction, and its migration barrier is its highest point over that defect's lowest form. Each activation energy counts from the lowest state in its own cell, so where the boundary binds the mover it can have a higher one than the crystal and still carry more. An activation energy adds the cost of forming that defect from the lowest state of N in the same cell, with the host's atoms taken from or given to the perfect crystal. N was made to travel only as an interstitial.", "known_errors": "In random cases without a gap, a second search, twice as hard and on another potential, changed the easiest direction's value by 0.03 eV on average (2% of the mean value), and by over 0.1 eV in 4 of 32, and the other direction's by 0.02 eV on average (1% of the mean value), and by over 0.1 eV in 3 of 32. In tests, mostly of metals' grain boundaries, a new search in a cell of about twice the area changed the easiest direction's value by 0.15 eV on average (8% of the mean value), and by over 0.1 eV in 7 of 12, and the other direction's by 0.13 eV on average (6% of the mean value), and by over 0.1 eV in 3 of 11. One ordered boundary or interface at 0 K isn't a real one, which is more disordered and has many routes.", "lab_check": "This sort missed its lab check, of activation energies in metals. Differences between guests in one metal were off by 0.41 eV, or 148% of their measured size. Differences between metals' self-diffusion were off by 0.50 eV, or 54% of their measured size. Most guests' measurements are of the triple product, which includes segregation, and were compared with the route's top over the guest in the perfect crystal. The median of three of our higher-energy boundaries stood for a polycrystal. Each was taken in its easiest direction, though a real polycrystal needs the harder ones too.", "clean_boundary": {"method": "r²SCAN", "crystal": "bcc", "sigma": 9, "disorientation_deg": 38.94, "energy_J_m2": 2.921, "excess_volume_A": 0.24, "work_of_separation_J_m2": 4.91, "roomiest_hole_radius_A": 2.18, "roomiest_hole_radius_in_the_bulk_A": 1.77, "repeat_in_coincidence_cells": 3, "found_by": "A search of 2,034 trials on interatomic potentials, ranked by the learned PET-MAD, varied the grains' slide, the boundary's number of atoms and its repeat, at the crystal's composition. r²SCAN relaxed the lowest candidates, and this is the lowest of those that ended soundly, or the simplest that ties with it. Another form lies within 3% of its energy."}, "doubts": ["Some of these results are doubtful; see the notes after them."], "in_the_perfect_crystal": [{"defect": "N on a site", "searched": {"PET-MAD": {"starts": 5, "forms": 1}, "r²SCAN": {"forms": 1}}, "forms": [{"form": "A", "N": {"neighbours_A": {"W": [2.04, 2.14, 2.14, 2.14, 2.15]}, "next_atom_beyond_those_A": 3.46, "Voronoi_volume_A3": 13.1, "from_the_nearest_W_site_A": 1.36, "Bader_charge_e": -1.5}, "over_the_lowest_form_eV": {"r²SCAN": 0.0}}], "lowest_form_over_the_lowest_state_of_N_here_eV": {"r²SCAN": 0.93, "PBEsol": 0.8, "RPBE": 0.73}}, {"defect": "N as an interstitial", "searched": {"PET-MAD": {"starts": 18, "forms": 1, "paths": 9}, "r²SCAN": {"forms": 1, "paths": 1}}, "forms": [{"form": "A", "N": {"neighbours_A": {"W": [1.91, 1.91, 2.21, 2.21, 2.21, 2.21]}, "next_atom_beyond_those_A": 3.56, "Voronoi_volume_A3": 9.4, "Bader_charge_e": -1.66}, "over_the_lowest_form_eV": {"r²SCAN": 0.0}}], "lowest_form_over_the_lowest_state_of_N_here_eV": {"r²SCAN": 0.0, "PBEsol": 0.0, "RPBE": 0.0}, "main_hops": [{"hop": 1, "between_forms": ["A", "A"], "atoms_that_move_A": [["N", 1.59]], "N_at_the_top": {"neighbours_A": {"W": [1.95, 1.95, 1.95, 1.95]}, "next_atom_beyond_those_A": 2.89, "Voronoi_volume_A3": 10.0, "Bader_charge_e": -1.54}, "top_over_its_two_ends_eV": {"r²SCAN": [0.82, 0.82]}, "top_over_the_lowest_form_eV": {"r²SCAN": 0.82}}], "lowest_route_in_any_direction": {"hops_in_a_repeat": 2, "repeat_A": 3.17, "highest_hop": 1, "migration_barrier_eV": {"r²SCAN": 0.82, "PBEsol": 0.76, "RPBE": 0.68}}}], "at_the_boundary": [{"defect": "N on a site", "searched": {"PET-MAD": {"starts": 64, "forms": 50}, "r²SCAN": {"forms": 4}}, "forms": [{"form": "A", "N": {"height_A": 0.88, "neighbours_A": {"W": [2.07, 2.09, 2.18, 2.18, 2.18, 2.33]}, "next_atom_beyond_those_A": 3.49, "Voronoi_volume_A3": 10.7, "from_the_nearest_W_site_A": 1.19, "Bader_charge_e": -1.63}, "host_atoms_well_off_their_sites": 1, "over_the_lowest_form_eV": {"r²SCAN": 0.0}}, {"form": "B", "N": {"height_A": 0.86, "neighbours_A": {"W": [2.07, 2.09, 2.15, 2.17, 2.18, 2.35]}, "next_atom_beyond_those_A": 3.49, "Voronoi_volume_A3": 10.7, "from_the_nearest_W_site_A": 1.33, "Bader_charge_e": -1.63}, "host_atoms_well_off_their_sites": 1, "over_the_lowest_form_eV": {"r²SCAN": 0.03}}]}, {"defect": "N as an interstitial", "searched": {"PET-MAD": {"starts": 224, "forms": 200, "paths": 1166}, "r²SCAN": {"forms": 40, "paths": 30, "further_tops_looked_at": 91}}, "forms": [{"form": "A", "N": {"height_A": 1.06, "neighbours_A": {"W": [2.03, 2.05, 2.05, 2.08, 2.13]}, "next_atom_beyond_those_A": 3.05, "Voronoi_volume_A3": 10.9, "Bader_charge_e": -1.55}, "host_atoms_well_off_their_sites": 1, "over_the_lowest_form_eV": {"r²SCAN": 0.0}}, {"form": "B", "N": {"height_A": 1.05, "neighbours_A": {"W": [2.03, 2.04, 2.06, 2.07, 2.13]}, "next_atom_beyond_those_A": 3.12, "Voronoi_volume_A3": 11.0, "Bader_charge_e": -1.55}, "host_atoms_well_off_their_sites": 1, "over_the_lowest_form_eV": {"r²SCAN": 0.04}}, {"form": "C", "N": {"height_A": 0.72, "neighbours_A": {"W": [2.01, 2.04, 2.16, 2.16, 2.22]}, "next_atom_beyond_those_A": 2.95, "Voronoi_volume_A3": 11.8, "Bader_charge_e": -1.54}, "over_the_lowest_form_eV": {"r²SCAN": 0.64}}, {"form": "D", "N": {"height_A": 0.01, "neighbours_A": {"W": [2.13, 2.19, 2.21, 2.21, 2.24, 2.25]}, "next_atom_beyond_those_A": 3.12, "Voronoi_volume_A3": 11.3, "Bader_charge_e": -1.55}, "over_the_lowest_form_eV": {"r²SCAN": 0.76}}, {"form": "E", "N": {"height_A": 0.57, "neighbours_A": {"W": [1.97, 2.02, 2.11, 2.2, 2.25]}, "next_atom_beyond_those_A": 2.75, "Voronoi_volume_A3": 11.2, "Bader_charge_e": -1.56}, "host_atoms_well_off_their_sites": 2, "over_the_lowest_form_eV": {"r²SCAN": 0.85}}, {"form": "F", "N": {"height_A": 0.89, "neighbours_A": {"W": [2.0, 2.05, 2.12, 2.19, 2.27, 2.27]}, "next_atom_beyond_those_A": 3.44, "Voronoi_volume_A3": 10.2, "Bader_charge_e": -1.63}, "over_the_lowest_form_eV": {"r²SCAN": 0.9}}, {"form": "G", "N": {"height_A": 0.94, "neighbours_A": {"W": [1.99, 2.01, 2.07, 2.22, 2.29, 2.52]}, "next_atom_beyond_those_A": 3.0, "Voronoi_volume_A3": 10.4, "Bader_charge_e": -1.57}, "over_the_lowest_form_eV": {"r²SCAN": 0.98}}, {"form": "H", "N": {"height_A": 1.21, "neighbours_A": {"W": [2.02, 2.07, 2.14, 2.16, 2.22, 2.44]}, "next_atom_beyond_those_A": 3.02, "Voronoi_volume_A3": 10.7, "Bader_charge_e": -1.57}, "host_atoms_well_off_their_sites": 2, "over_the_lowest_form_eV": {"r²SCAN": 1.03}}, {"form": "I", "N": {"height_A": 0.05, "neighbours_A": {"W": [2.0, 2.0, 2.13, 2.19, 2.32]}, "next_atom_beyond_those_A": 2.61, "Voronoi_volume_A3": 11.2, "Bader_charge_e": -1.57}, "over_the_lowest_form_eV": {"r²SCAN": 1.12}}, {"form": "J", "N": {"height_A": 0.08, "neighbours_A": {"W": [1.94, 1.96, 2.16, 2.17, 2.23]}, "next_atom_beyond_those_A": 3.23, "Voronoi_volume_A3": 11.2, "Bader_charge_e": -1.56}, "host_atoms_well_off_their_sites": 2, "over_the_lowest_form_eV": {"r²SCAN": 1.2}}, {"form": "K", "N": {"height_A": 0.09, "neighbours_A": {"W": [1.93, 1.95, 2.17, 2.18, 2.25]}, "next_atom_beyond_those_A": 3.26, "Voronoi_volume_A3": 11.3, "Bader_charge_e": -1.55}, "host_atoms_well_off_their_sites": 2, "over_the_lowest_form_eV": {"r²SCAN": 1.22}}, {"form": "L", "N": {"height_A": 0.27, "neighbours_A": {"W": [2.0, 2.01, 2.05, 2.16, 2.21]}, "next_atom_beyond_those_A": 2.98, "Voronoi_volume_A3": 11.0, "Bader_charge_e": -1.56}, "host_atoms_well_off_their_sites": 1, "over_the_lowest_form_eV": {"r²SCAN": 1.39}}, {"form": "M", "N": {"height_A": 0.99, "neighbours_A": {"W": [2.0, 2.01, 2.02, 2.2, 2.29]}, "next_atom_beyond_those_A": 2.85, "Voronoi_volume_A3": 10.8, "Bader_charge_e": -1.52}, "host_atoms_well_off_their_sites": 1, "over_the_lowest_form_eV": {"r²SCAN": 1.41}}, {"form": "N", "N": {"height_A": 0.82, "neighbours_A": {"W": [2.01, 2.06, 2.11, 2.11, 2.12]}, "next_atom_beyond_those_A": 3.14, "Voronoi_volume_A3": 10.8, "Bader_charge_e": -1.56}, "host_atoms_well_off_their_sites": 1, "over_the_lowest_form_eV": {"r²SCAN": 1.49}}], "lowest_form_over_the_lowest_state_of_N_here_eV": {"r²SCAN": 0.0, "PBEsol": 0.0, "RPBE": 0.0}, "main_hops": [{"hop": 1, "between_forms": ["M", "G"], "atoms_that_move_A": [["W", 1.01]], "W_at_the_top": {"height_A": 0.74, "neighbours_A": {"W": [2.62, 2.64, 2.74, 2.79, 2.88, 2.89, 3.07, 3.1, 3.11, 3.16, 3.26]}, "next_atom_beyond_those_A": 3.42, "Voronoi_volume_A3": 18.2, "Bader_charge_e": 0.06}, "top_over_its_two_ends_eV": {"r²SCAN": [0.12, 0.54]}, "top_over_the_lowest_form_eV": {"r²SCAN": 1.53}}, {"hop": 2, "between_forms": ["D", "C"], "atoms_that_move_A": [["N", 0.9]], "N_at_the_top": {"height_A": 0.09, "neighbours_A": {"W": [2.09, 2.11, 2.15, 2.24, 2.4, 2.61]}, "next_atom_beyond_those_A": 2.82, "Voronoi_volume_A3": 11.7, "Bader_charge_e": -1.48}, "top_over_its_two_ends_eV": {"r²SCAN": [0.77, 0.89]}, "top_over_the_lowest_form_eV": {"r²SCAN": 1.53}}, {"hop": 3, "between_forms": ["I", "D"], "atoms_that_move_A": [["N", 1.4]], "N_at_the_top": {"height_A": 0.08, "neighbours_A": {"W": [2.09, 2.1, 2.16, 2.23, 2.42, 2.6]}, "next_atom_beyond_those_A": 2.8, "Voronoi_volume_A3": 11.7, "Bader_charge_e": -1.48}, "top_over_its_two_ends_eV": {"r²SCAN": [0.41, 0.77]}, "top_over_the_lowest_form_eV": {"r²SCAN": 1.53}}, {"hop": 4, "between_forms": ["B", "E"], "atoms_that_move_A": [["N", 2.1]], "N_at_the_top": {"height_A": 0.93, "neighbours_A": {"W": [1.98, 1.99, 2.07, 2.14]}, "next_atom_beyond_those_A": 2.59, "Voronoi_volume_A3": 11.6, "Bader_charge_e": -1.47}, "top_over_its_two_ends_eV": {"r²SCAN": [1.55, 0.74]}, "top_over_the_lowest_form_eV": {"r²SCAN": 1.59}}, {"hop": 5, "between_forms": ["I", "L"], "atoms_that_move_A": [["W", 1.18]], "W_at_the_top": {"height_A": 0.82, "neighbours_A": {"W": [2.61, 2.69, 2.74, 2.82, 2.9, 2.91, 2.92, 3.02, 3.04, 3.22]}, "next_atom_beyond_those_A": 3.37, "Voronoi_volume_A3": 18.1, "Bader_charge_e": 0.09}, "top_over_its_two_ends_eV": {"r²SCAN": [0.52, 0.25]}, "top_over_the_lowest_form_eV": {"r²SCAN": 1.64}}, {"hop": 6, "between_forms": ["H", "F"], "atoms_that_move_A": [["N", 1.84], ["W", 1.18]], "N_at_the_top": {"height_A": 0.82, "neighbours_A": {"W": [2.03, 2.03, 2.05, 2.1]}, "next_atom_beyond_those_A": 2.48, "Voronoi_volume_A3": 10.4, "Bader_charge_e": -1.5}, "top_over_its_two_ends_eV": {"r²SCAN": [0.62, 0.76]}, "top_over_the_lowest_form_eV": {"r²SCAN": 1.66}}, {"hop": 7, "between_forms": ["J", "N"], "atoms_that_move_A": [["N", 1.0]], "N_at_the_top": {"height_A": 0.54, "neighbours_A": {"W": [1.99, 2.0, 2.08, 2.13]}, "next_atom_beyond_those_A": 2.47, "Voronoi_volume_A3": 11.2, "Bader_charge_e": -1.54}, "top_over_its_two_ends_eV": {"r²SCAN": [0.46, 0.18]}, "top_over_the_lowest_form_eV": {"r²SCAN": 1.66}}, {"hop": 8, "between_forms": ["L", "K"], "atoms_that_move_A": [["N", 1.37]], "N_at_the_top": {"height_A": 0.14, "neighbours_A": {"W": [1.96, 1.97, 2.0, 2.01]}, "next_atom_beyond_those_A": 2.91, "Voronoi_volume_A3": 11.9, "Bader_charge_e": -1.52}, "top_over_its_two_ends_eV": {"r²SCAN": [0.69, 0.86]}, "top_over_the_lowest_form_eV": {"r²SCAN": 2.08}}], "lowest_route_along_[1-10]": {"hops_in_a_repeat": 22, "repeat_A": {"[1-10]": 13.45, "[11-4]": 0.0}, "highest_hop": 7, "migration_barrier_eV": {"r²SCAN": 1.66, "PBEsol": 1.66, "RPBE": 1.61}}, "lowest_route_along_[11-4]": {"hops_in_a_repeat": 10, "repeat_A": {"[1-10]": 2.24, "[11-4]": 6.72}, "highest_hop": 8, "migration_barrier_eV": {"r²SCAN": 2.08, "PBEsol": 2.16, "RPBE": 1.9}}}], "result": {"in the perfect crystal": {"carried_in_r²SCAN_by": "N as an interstitial", "activation_energy_eV": {"r²SCAN": 0.82, "PBEsol": 0.76, "RPBE": 0.68}}, "along [1-10]": {"carried_in_r²SCAN_by": "N as an interstitial", "activation_energy_eV": {"r²SCAN": 1.66, "PBEsol": 1.66, "RPBE": 1.61}}, "along [11-4]": {"carried_in_r²SCAN_by": "N as an interstitial", "activation_energy_eV": {"r²SCAN": 2.08, "PBEsol": 2.16, "RPBE": 1.9}}, "segregation_energy_eV_negative_if_bound": {"r²SCAN": -3.24, "PBEsol": -3.26, "RPBE": -3.09}, "easiest_top_over_the_lowest_state_in_the_perfect_crystal_eV": {"r²SCAN": -1.58, "PBEsol": -1.6, "RPBE": -1.48}, "easiest_direction_less_the_perfect_crystal_eV": {"r²SCAN": 0.84, "PBEsol": 0.89, "RPBE": 0.93}, "agreement": "The methods agree on the sign. In r²SCAN, PBEsol and RPBE the activation energy is higher along the boundary. They span 0.09 eV, or 10% of the largest.", "with_the_segregation_energy_counted": {"about": "That difference plus the segregation energy is the change in the activation energy of the flux of N, while it's dilute and in equilibrium with the perfect crystal. A strongly bound one soon fills its sites, and then gains less.", "easiest_direction_less_the_perfect_crystal_eV": {"r²SCAN": -2.4, "PBEsol": -2.37, "RPBE": -2.16}, "agreement": "The methods agree on the sign. In r²SCAN, PBEsol and RPBE that flux has a lower activation energy along the boundary. They span 0.24 eV, or 10% of the largest."}, "log10_rates": {"about": "The common logarithm of (kT/h) exp(−E/kT), per second, with that activation energy as E. The prefactor is assumed, and entropies and correlation are left out, so it may be off by a few powers of ten.", "at_100_C": {"easiest direction": {"r²SCAN": -9.5, "PBEsol": -9.5, "RPBE": -8.9, "spread": 0.6}, "perfect crystal": {"r²SCAN": 1.8, "PBEsol": 2.6, "RPBE": 3.7, "spread": 1.9}}, "at_400_C": {"easiest direction": {"r²SCAN": 0.7, "PBEsol": 0.7, "RPBE": 1.1, "spread": 0.4}, "perfect crystal": {"r²SCAN": 7.0, "PBEsol": 7.5, "RPBE": 8.1, "spread": 1.1}}}}, "structures": {"of": "N as an interstitial, at the boundary, relaxed in r²SCAN", "cell_A": [[11.2041, -6.7224, 0.0], [2.2408, 6.7224, 0.0], [0.0, 0.0, 26.5355]], "boundary_at_z_A": 13.27, "symbols": "W W W W W W W W W W W W W W W W W W W W W W W W W W W W W W W W W W W W W W W W W W W W W W W W W W W W W W W W W W W W W W W W W W W W W W W W W W W W W W W W W W W W W W W W W W W W W W W W W W W W W W W W W W W W W W W W W W W W W W W W W W W W W W W W W W W W W W W W W W W W W W W W W W W W N", "lowest_form_A": [[1.91, 5.36, 0.0], [10.33, -1.67, 0.23], [5.7, 3.0, 0.77], [1.04, 2.96, 0.8], [7.98, -3.82, 0.98], [3.44, 1.23, 1.16], [7.95, 1.4, 1.28], [10.16, -5.34, 1.3], [5.78, 0.05, 1.89], [1.16, 0.06, 1.93], [3.32, 0.08, 24.6], [12.12, 0.03, 24.6], [9.99, 1.42, 25.21], [5.56, 1.39, 25.25], [1.02, 1.23, 25.32], [9.93, -3.83, 25.56], [7.91, 3.0, 25.69], [3.28, 2.98, 25.76], [7.58, -1.69, 26.28], [4.79, -1.35, 26.51], [4.48, 5.33, 26.53], [10.19, 0.09, 2.01], [3.46, -1.5, 2.43], [7.98, -1.5, 2.43], [12.36, -1.5, 2.5], [3.43, 3.74, 2.72], [5.71, -2.99, 2.8], [10.16, -3.0, 2.93], [5.67, 2.25, 3.42], [1.2, 2.25, 3.45], [7.93, -4.49, 3.53], [3.45, 0.77, 3.94], [7.92, 0.77, 3.99], [10.17, -5.96, 4.02], [5.69, -0.75, 4.49], [3.44, 5.96, 4.5], [10.15, -0.75, 4.57], [5.68, 4.48, 5.0], [7.92, -2.23, 5.05], [12.39, -2.24, 5.05], [3.43, 3.0, 5.5], [7.91, 3.0, 5.53], [10.16, -3.72, 5.58], [5.67, 1.5, 6.05], [1.19, 1.51, 6.08], [10.15, 1.51, 6.12], [3.43, 0.01, 6.57], [7.91, 0.0, 6.62], [12.39, 0.01, 6.63], [5.67, -1.5, 7.1], [3.42, 5.24, 7.09], [10.15, -1.49, 7.18], [5.66, 3.74, 7.64], [7.91, -2.99, 7.71], [12.38, -2.98, 7.68], [7.9, 2.24, 8.18], [3.42, 2.26, 8.17], [10.14, -4.46, 8.23], [5.64, 0.76, 8.64], [1.19, 0.8, 8.67], [10.13, 0.78, 8.75], [3.42, -0.76, 9.19], [7.91, -0.78, 9.25], [12.35, -0.73, 9.25], [3.38, 4.52, 9.64], [5.67, -2.26, 9.7], [10.13, -2.25, 9.82], [5.63, 3.04, 10.32], [1.2, 3.03, 10.44], [7.88, -3.74, 10.52], [7.82, 1.48, 10.76], [3.43, 1.53, 10.83], [10.16, -5.21, 10.81], [5.59, -0.11, 11.15], [10.1, -0.06, 11.37], [1.23, -0.04, 11.17], [3.44, -0.67, 12.6], [7.82, -1.33, 12.02], [12.4, -1.27, 12.02], [3.59, 4.03, 12.18], [5.42, -2.95, 12.32], [10.19, -3.0, 12.49], [5.98, 1.2, 13.25], [8.7, 1.41, 13.26], [9.1, -5.34, 13.26], [11.78, -5.44, 13.25], [3.29, 2.07, 13.73], [7.76, -3.02, 14.02], [12.41, -2.97, 14.06], [5.51, 3.72, 14.25], [10.06, -1.23, 14.42], [5.56, -1.45, 14.59], [3.34, 5.28, 14.62], [7.74, -0.08, 15.18], [12.36, -0.07, 15.2], [3.32, -0.02, 15.24], [10.03, 1.49, 15.7], [5.54, 1.49, 15.81], [1.1, 1.5, 15.8], [10.04, -3.73, 16.03], [7.78, 2.98, 16.15], [3.31, 3.01, 16.28], [7.81, -2.27, 16.71], [12.25, -2.25, 16.74], [5.56, 4.49, 16.82], [10.03, -0.77, 17.23], [5.55, -0.77, 17.29], [3.31, 5.97, 17.31], [7.8, 0.75, 17.8], [10.02, -5.96, 17.8], [3.3, 0.75, 17.87], [7.79, -4.48, 18.3], [5.54, 2.24, 18.37], [1.05, 2.25, 18.35], [10.02, -3.0, 18.81], [5.55, -2.99, 18.83], [3.29, 3.74, 18.9], [7.79, -1.5, 19.35], [12.25, -1.5, 19.39], [3.3, -1.5, 19.42], [10.02, -0.0, 19.88], [5.54, 0.0, 19.92], [1.04, 0.0, 19.93], [7.78, 1.5, 20.42], [10.02, -5.23, 20.42], [3.28, 1.5, 20.47], [7.78, -3.73, 20.93], [1.04, 2.99, 21.0], [5.53, 3.0, 21.0], [5.54, -2.23, 21.47], [10.01, -2.25, 21.47], [3.28, 4.47, 21.52], [7.78, -0.74, 21.96], [12.23, -0.78, 22.02], [3.28, -0.76, 22.02], [10.0, 0.76, 22.5], [5.53, 0.79, 22.54], [1.03, 0.75, 22.57], [10.01, -4.51, 23.02], [7.77, 2.26, 23.04], [3.28, 2.26, 23.09], [7.77, -3.0, 23.58], [12.21, -3.01, 23.75], [5.54, 3.76, 23.77], [5.58, -1.48, 24.01], [9.94, -1.51, 24.09], [3.25, 5.21, 24.09], [7.78, 0.1, 24.54], [5.63, 4.04, 12.2]], "top_of_the_easiest_route_A": [[1.91, 5.36, 0.0], [10.33, -1.67, 0.23], [5.7, 3.0, 0.77], [1.04, 2.96, 0.8], [7.98, -3.82, 0.98], [3.44, 1.23, 1.16], [7.95, 1.4, 1.28], [10.16, -5.34, 1.3], [5.78, 0.05, 1.89], [1.16, 0.06, 1.93], [3.32, 0.08, 24.6], [12.12, 0.03, 24.6], [9.99, 1.42, 25.21], [5.56, 1.39, 25.25], [1.02, 1.23, 25.32], [9.93, -3.83, 25.56], [7.91, 3.0, 25.69], [3.28, 2.98, 25.76], [7.58, -1.69, 26.28], [4.79, -1.35, 26.51], [4.48, 5.33, 26.53], [10.2, 0.09, 2.01], [3.47, -1.48, 2.43], [8.0, -1.48, 2.42], [12.37, -1.49, 2.5], [3.44, 3.75, 2.71], [5.72, -2.97, 2.78], [10.17, -2.99, 2.92], [5.68, 2.27, 3.41], [1.22, 2.26, 3.45], [7.94, -4.47, 3.52], [3.46, 0.79, 3.93], [7.94, 0.79, 3.98], [10.19, -5.94, 4.02], [5.7, -0.74, 4.48], [3.45, 5.98, 4.51], [10.18, -0.73, 4.56], [5.69, 4.5, 4.99], [7.94, -2.21, 5.03], [12.42, -2.22, 5.05], [3.44, 3.02, 5.5], [7.93, 3.02, 5.51], [10.18, -3.7, 5.58], [5.69, 1.53, 6.04], [1.22, 1.53, 6.08], [10.18, 1.53, 6.11], [3.44, 0.04, 6.57], [7.93, 0.04, 6.6], [12.42, 0.03, 6.63], [5.69, -1.46, 7.09], [3.44, 5.26, 7.12], [10.17, -1.46, 7.16], [5.68, 3.78, 7.61], [7.94, -2.95, 7.68], [12.41, -2.95, 7.69], [7.93, 2.28, 8.15], [3.44, 2.29, 8.15], [10.18, -4.44, 8.2], [5.69, 0.8, 8.64], [1.2, 0.81, 8.7], [10.17, 0.79, 8.73], [3.44, -0.7, 9.2], [7.93, -0.7, 9.24], [12.41, -0.71, 9.28], [3.43, 4.53, 9.76], [5.68, -2.17, 9.68], [10.18, -2.18, 9.77], [5.68, 3.07, 10.21], [1.23, 3.04, 10.43], [7.92, -3.68, 10.34], [7.92, 1.56, 10.75], [3.45, 1.56, 10.71], [10.15, -5.18, 10.81], [5.68, 0.06, 11.22], [10.08, 0.03, 11.4], [1.26, -0.0, 11.32], [3.44, -1.39, 11.91], [7.87, -1.39, 11.93], [12.44, -1.21, 12.05], [3.55, 3.79, 12.44], [5.64, -2.86, 12.2], [10.28, -2.92, 12.28], [5.62, 2.16, 12.75], [8.17, 1.41, 13.47], [8.71, -5.06, 13.32], [11.39, -5.32, 13.27], [2.89, 1.34, 13.3], [7.12, -2.81, 14.42], [12.49, -3.0, 14.03], [6.17, 4.0, 14.39], [9.99, -1.26, 14.39], [5.57, -0.53, 13.81], [3.38, 5.45, 14.49], [7.71, -0.19, 15.34], [12.24, -0.04, 15.13], [3.35, -0.1, 15.33], [9.98, 1.41, 15.81], [5.53, 1.47, 15.67], [1.09, 1.5, 15.72], [9.99, -3.75, 15.96], [7.74, 2.82, 16.31], [3.34, 3.0, 16.09], [7.77, -2.34, 16.89], [12.26, -2.27, 16.68], [5.49, 4.43, 16.86], [10.03, -0.83, 17.25], [5.51, -0.83, 17.27], [3.27, 5.95, 17.27], [7.74, 0.68, 17.89], [10.02, -5.99, 17.78], [3.29, 0.74, 17.85], [7.78, -4.55, 18.37], [5.5, 2.19, 18.36], [1.04, 2.24, 18.3], [10.02, -3.04, 18.81], [5.5, -3.02, 18.9], [3.26, 3.71, 18.85], [7.77, -1.54, 19.41], [12.24, -1.53, 19.36], [3.26, -1.52, 19.42], [10.02, -0.04, 19.9], [5.5, -0.03, 19.92], [1.03, -0.02, 19.91], [7.75, 1.47, 20.45], [10.02, -5.26, 20.42], [3.26, 1.48, 20.45], [7.76, -3.77, 20.97], [1.03, 2.97, 20.98], [5.5, 2.98, 21.0], [5.51, -2.26, 21.48], [10.01, -2.27, 21.48], [3.26, 4.45, 21.5], [7.76, -0.76, 21.98], [12.23, -0.8, 22.01], [3.26, -0.77, 22.02], [10.0, 0.74, 22.51], [5.51, 0.78, 22.54], [1.02, 0.74, 22.56], [10.01, -4.52, 23.02], [7.75, 2.25, 23.05], [3.26, 2.25, 23.08], [7.76, -3.01, 23.6], [12.21, -3.02, 23.74], [5.52, 3.74, 23.76], [5.56, -1.49, 24.02], [9.94, -1.52, 24.09], [3.24, 5.21, 24.09], [7.77, 0.1, 24.54], [9.0, -3.06, 13.8]]}, "notes_on_the_results": {"doubts": ["For N as an interstitial, at the boundary: in this narrow cell it can travel through its periodic image, by a closed row of displaced atoms or by leaving a part of itself behind, which is no lone defect's route. Such forms, and the hops whose proposed paths do so, were set aside. "]}, "run_times": ["search for forms and paths on the learned potential PET-MAD, 24 runs (128 to 149 atoms): 3 to 2,253 s each on 8 vCPUs (AMD EPYC, Intel Xeon).", "search for forms and paths on the learned potential PET-MAD, 2 runs (149 atoms): 1,843 to 6,578 s each on 16 vCPUs (AMD EPYC, Intel Xeon).", "force constants on the learned potential PET-MAD, from which DFT's optimiser starts, 33 runs (148 to 149 atoms): 50 to 197 s each on 8 vCPUs (AMD EPYC, AMD EPYC 9755, Intel Xeon).", "r²SCAN relaxations of forms, paths and saddles in the DFT code, 40 runs (148 to 149 atoms): 19 to 230 s each on one H100.", "r²SCAN single point, with a search for lower electronic states, in the DFT code, 28 runs (128 to 149 atoms): 38 to 61 s each on one H100.", "PBEsol stresses of the perfect crystal, for its lattice, in the DFT code (1 atoms): 4 s on 16 vCPUs (AMD EPYC).", "PBEsol single point, with a search for lower electronic states, in the DFT code, 10 runs (129 to 149 atoms): 16 to 38 s each on one H100.", "RPBE stresses of the perfect crystal, for its lattice, in the DFT code (1 atoms): 5 s on 16 vCPUs (AMD EPYC).", "RPBE single point, with a search for lower electronic states, in the DFT code, 10 runs (129 to 149 atoms): 18 to 29 s each on one H100.", "r²SCAN relaxations of forms, paths and saddles in the DFT code (149 atoms): 3,689 s on 16 vCPUs (Intel Xeon 6975P-C).", "r²SCAN relaxations of forms, paths and saddles in the DFT code, 3 runs (128 to 129 atoms): 402 to 772 s each on 8 vCPUs (AMD EPYC 9755).", "PBEsol single point, with a search for lower electronic states, in the DFT code, 2 runs (128 atoms): 151 to 224 s each on 16 vCPUs (Intel Xeon, Intel Xeon 6975P-C).", "RPBE single point, with a search for lower electronic states, in the DFT code, 2 runs (128 atoms): 161 to 292 s each on 16 vCPUs (Intel Xeon, Intel Xeon 6975P-C).", "r²SCAN single point, with a search for lower electronic states, in the DFT code (128 atoms): 710 s on 16 vCPUs (Intel Xeon)."]}